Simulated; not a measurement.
{"formula": "Bi4Cu4S9", "space_group": "Pnma", "property": "point defect", "of": {"defect": "Cl on S's site", "site": ["S", "4c", 0.0303, 0.25, 0.8842]}, "method": {"name": "HSE06 supercell at one k-point, with the atoms held where r²SCAN left them after a search in PBEsol, and corrected for its size", "program": "VASP 6.6.1, with our DFT code for the band gap and the permittivities, and pydefect 0.10.1 for the correction"}, "notes": ["Only the nearest neighbours are listed, so longer bonds may be left out.", "The remaining notes are on the crystal's structure and ground state.", "The ground state's band edges weren't searched for again with spin–orbit coupling, so its gap with that may be too wide. The ground state's two gaps alone don't show whether spin–orbit coupling has inverted the bands.", "r²SCAN puts Cu's and Ag's filled d levels too high, so such a compound's gap is typically 0.6 to 1.1 eV too narrow, and can close.", "With spin–orbit coupling a gap in r²SCAN is usually too narrow, unless the bands are inverted, so it needn't be nearer the real one than the gap without."], "caution": "The crystal's structure or ground state is in some doubt; see the notes after the results.", "values": {"host_band_gap_eV": 1.55, "stable_charges": [1, -1], "transition_levels": [{"charges": "+1/-1", "above_valence_band_eV": 1.32, "below_conduction_band_eV": 0.22}]}, "structure": {"cell": {"a": 31.896, "b": 3.924, "c": 11.616}, "sites": [["Bi", "4c", 0.0275, 0.25, 0.1302], ["Bi", "4c", 0.2205, 0.25, 0.8524], ["Bi", "4c", 0.3918, 0.25, 0.2644], ["Bi", "4c", 0.4097, 0.25, 0.896], ["Cu", "4c", 0.0153, 0.25, 0.5816], ["Cu", "4c", 0.1362, 0.25, 0.1122], ["Cu", "4c", 0.1947, 0.25, 0.5657], ["Cu", "4c", 0.3053, 0.25, 0.6575], ["S", "4c", 0.0203, 0.25, 0.3691], ["S", "4c", 0.0303, 0.25, 0.8842], ["S", "4c", 0.0857, 0.25, 0.6089], ["S", "4c", 0.1435, 0.25, 0.9195], ["S", "4c", 0.154, 0.25, 0.4027], ["S", "4c", 0.1899, 0.25, 0.2473], ["S", "4c", 0.2628, 0.25, 0.5068], ["S", "4c", 0.3165, 0.25, 0.1733], ["S", "4c", 0.4023, 0.25, 0.6683]], "relaxed_in": "r²SCAN", "starting_structure": "a measured one from the Crystallography Open Database"}, "ground_state": {"method": "r²SCAN", "program": "our DFT code", "energy_above_hull_meV_per_atom": 17, "magnetic_order": "none"}, "notes_on_the_results": {"notes": ["Charges from +1 to −1 were calculated, in a supercell of 204 atoms whose images lie 11.6 Å apart. There, at one mean-value k-point, away from Γ, VASP relaxed 14 defect structures with PBEsol, and then, with r²SCAN, the best at each charge that the defect held. A relaxation stops, often at its first step in the second functional, once it is predicted to gain under 4 meV more in the first or 8 meV in the second, and that gain is counted. One that runs out of steps may have up to 50 meV left. The size correction (after Kumagai and Oba) uses a static permittivity of 22 to 103 by axis. Of three sites it is on the one that is lowest at a charge of +1, by 0.21 and 0.57 eV in PBEsol. Its other charges were started only there, and on another site its levels may differ. Of the nine sites that S has, only three were calculated.", "VASP then ran HSE06 on four of the defect's structures and on the perfect cell, with the atoms held. Those are the states that were stable in r²SCAN or might become so, and the hybrid hasn't tested any other charge. The valence-band top is the perfect cell's highest level, moved by r²SCAN's step from its k-point to the true top, and the gap of 1.5 eV is HSE06's by our DFT code. These values leave out spin–orbit coupling, which narrows the ground state's gap by 0.48 eV.", "As the Fermi level rises through the gap, the defect's charge goes from +1 to −1. (+1/−1) lies 1.32 eV above the valence-band top and 0.22 eV below the conduction-band bottom. It takes more than one electron at once (negative U), and there the charge 0 lies 0.20 eV higher.", "Counting from the valence-band top, the study from r²SCAN's energies, in the same gap, has (+1/−1) at 1.40 eV.", "At a charge of +1, it has 5 Bi at 2.93 to 3.45 Å and 1 Cu at 3.41 Å, where S had 5 Bi at 2.70 to 3.46 Å and 1 Cu at 3.55 Å. At a charge of −1, it has 3 Bi at 2.73 to 2.99 Å and 1 S at 3.10 Å, where S had 3 Bi at 2.70 to 2.86 Å (of which 1 Bi is now 3.78 Å away), and lies 1.1 Å off the site.", "The remaining notes are on the crystal's structure and ground state.", "Learned potentials relaxed some other structures of this formula and put them higher, and DFT didn't calculate them, so one may still be lower."], "on_the_method": {"known_error": "Twenty donors' levels were 0.13 eV from measured ones on average, but the eight deeper than 0.1 eV were 0.3 off and the worst 1.2."}}, "run_times": {"this_property": ["Our DFT code, r²SCAN single point (68 atoms, 10 k-points): 23 s on 16 vCPUs (AMD EPYC).", "Our DFT code, HSE06 single point with band energies (68 atoms, 6 k-points, bands at 3 k-points): 16 min on 32 vCPUs (Intel Xeon).", "Our DFT code, r²SCAN single point with band energies (68 atoms, 16 k-points, bands at 4 k-points): 26 s on 16 vCPUs (AMD EPYC).", "Our DFT code, r²SCAN DFPT Γ-point phonons, permittivity and Born charges with their ground state (68 atoms, 20 k-points, 88-point k-mesh for the density and further k-points of its own for the field's response): 23 min on 32 vCPUs (AMD EPYC).", "pydefect, finite-size charge corrections, 27 runs: 3 to 27 s each on 4 vCPUs, summing to 4.0 min.", "Its runs, timed or not, include those on the perfect crystal, and the semilocal search for the defect's structures."]}}